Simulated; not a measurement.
{"formula": "InSnO2", "space_group": "R-3m", "property": "electric field gradients and quadrupole couplings", "method": {"name": "r²SCAN", "program": "dft", "known_error": "In our tests on 74 crystals, 83 quadrupole couplings of various elements lay typically 10% from the measured ones, and within 25% four times in five, though small ones can be far off."}, "notes": ["The gradients are for atoms at rest. Vzz is the tensor's principal value of largest size. A coupling is the size of eQVzz/h, for the isotope's tabulated quadrupole moment Q (Stone, IAEA, INDC(NDS)-0833, 2021).", "Spin–orbit coupling is left out, which can move the gradients at and beside In and Sn. In our tests it moved some heavy elements' by next to nothing, and Bi's in Bi₂Se₃ by over half."], "caution": "Some of these results are doubtful; see the notes after them.", "structure": {"cell": {"a": 3.279, "c": 20.344}, "sites": [["In", "3a", 0, 0, 0], ["Sn", "3b", 0, 0, 0.5], ["O", "6c", 0, 0, 0.3873]], "relaxed_in": "r²SCAN", "starting_structure": "a calculated one from the Alexandria database"}, "values": {"sites": {"In": {"Vzz_1e21_V_per_m2": 6.91, "asymmetry": 0.0, "Vzz_axis": "along c", "isotope": "115In", "quadrupole_coupling_size_MHz": 129, "highest_NQR_line_MHz": 21.5}, "Sn": {"Vzz_1e21_V_per_m2": 10.1, "asymmetry": 0.0}, "O": {"Vzz_1e21_V_per_m2": 0.49, "asymmetry": 0.0, "isotope": "17O", "quadrupole_coupling_size_MHz": 0.304, "highest_NQR_line_MHz": 0.091}}}, "ground_state": {"method": "r²SCAN", "program": "dft", "energy_above_hull_meV_per_atom": 107, "magnetic_order": "none"}, "notes_on_the_results": {"notes": ["By Löwdin's projections, In's p orbital along the axis of Vzz holds 0.38 electrons, and the two across it 0.40 each on average. These counts move charge from anions to cations, so they compare only between sites with like neighbours, and to about 0.03 electron. In our tests an imbalance of under 0.2 electron followed the gradient poorly.", "At Sn and O, a coarser mesh of k-points may change the gradient by up to a quarter, or by 0.04 × 10²¹ V/m² where it is small."]}, "run_times": {"this_property": ["r²SCAN single point with electric field gradients (4 atoms, 17,150 k-points): 13 s on 16 vCPUs (AMD EPYC).", "r²SCAN single point with electric field gradients (4 atoms, 6,250 k-points): 20 s on 4 vCPUs (AMD EPYC).", "r²SCAN single point (4 atoms, 3,200 k-points): 16 s on 4 vCPUs (AMD EPYC).", "Together these used 5.9 vCPU-minutes."]}}